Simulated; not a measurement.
{"formula": "Zr3Ag2", "space_group": "I4/mmm", "property": "plasma frequency and Fermi velocity", "method": {"name": "r²SCAN", "program": "The DFT code and BoltzTraP2 26.3.1", "known_error": "In our tests on 28 metals, its plasma frequencies missed the measured ones by 13% in the median and were mostly too high, most of all in the magnets Fe and FeSn, at 1.7 and 2.6 times the measured."}, "notes": ["BoltzTraP2 interpolated the bands from 648 irreducible k-points. The sums over the Fermi surface are at 300 K, without spin–orbit coupling. The plasma frequency is Drude's, unscreened. All electrons are taken to have one mean free path λ, which isn't calculated. Correlations that make electrons heavier are left out.", "These are the figures of the magnetic order that is given, and can change much with that order."], "caution": "The crystal's structure or ground state is in some doubt; see the notes after the results.", "structure": {"cell": {"a": 3.174, "c": 20.599}, "sites": [["Zr", "2a", 0, 0, 0], ["Zr", "4e", 0, 0, 0.1978], ["Ag", "4e", 0, 0, 0.4021]], "relaxed_in": "r²SCAN", "starting_structure": "a calculated one from the Alexandria database"}, "values": {"plasma_frequency_eV": 3.3, "rms_fermi_velocity_1e5_m_per_s": 3.51, "resistivity_times_mean_free_path_1e-16_ohm_m2": 18.3, "lowest_plasma_frequency_eV": 3.12, "highest_plasma_frequency_eV": 3.39, "resistivity_times_mean_free_path_along_best_axis_1e-16_ohm_m2": 17.2, "resistivity_times_mean_free_path_along_worst_axis_1e-16_ohm_m2": 21.0}, "ground_state": {"method": "r²SCAN", "program": "dft", "energy_above_hull_meV_per_atom": 62, "magnetic_order": "antiferromagnetic"}, "notes_on_the_results": {"notes": ["The plasma frequency is 3.39 eV in the ab plane and 3.12 along c, with a root mean square of 3.30. On their own k-mesh, these sums have 0.71 states per eV and atom at the Fermi level.", "The resistivity times λ is 17.2 × 10⁻¹⁶ Ω m² in the ab plane and 21.0 along c, with a harmonic mean of 18.3.", "The remaining notes are on the crystal's structure and ground state.", "DFT often gives a metal weak moments that the real one lacks, so this one's may not be real.", "In its magnetic order, a distortion shifts atoms by up to 0.03 Å, which is averaged out in the structure that is given."]}, "run_times": {"this_property": ["r²SCAN single point with band energies, 8 runs (20 atoms, 288 k-points, spin-polarised): from 32 s (bands at 51 k-points) to 4.2 min (bands at 320 k-points) on 16 vCPUs, summing to 17 min.", "BoltzTraP2, band interpolation and Boltzmann transport, 4 runs (20 atoms): from 3 s (28 bands, 51 irreducible k-points) to 9 s (30 bands, 648 irreducible k-points) on 4 vCPUs (Intel Xeon), summing to 21 s.", "Together these used 4.6 vCPU-hours."]}}